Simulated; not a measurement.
{"formula": "C5H15NO6P2", "space_group": "P-1", "property": "relaxed structure and formation energy", "method": {"name": "r²SCAN+rVV10", "program": "dft", "known_error": "On molecular and organic crystals with hydrogen in our tests, none with a Hubbard U, it put 14 formation energies 0.1 eV per atom below their measured enthalpies, and made volumes 5% too small, on average. Its competing phases and elements may have used any of our builds. Put on one zero, their energies agreed within 0.13 meV per atom in nine of ten, but about one magnetic run in fifty ended in another state."}, "notes": ["The hull is built from a list of measured and predicted phases of these elements, in the same method. Most of those were relaxed by a learned potential and then loosely by DFT, which in a few left the potential's cell as it was.", "The formation energy leaves out zero-point energy, which matters with so much hydrogen, and in our tests those of compounds rich in N–H bonds lay 0.06 to 0.19 eV per atom below their measured enthalpies.", "The cohesive energy is relative to free atoms, and not to free molecules.", "An organic compound can lie far above the hull and still keep, since its bonds change only over high barriers.", "The groups are judged by their atoms' distances, and leave out bonds to metals.", "A label such as C1 counts that element's sites, in the structure's order.", "The formation energy is relative to graphite, H₂ molecules, black P (measured enthalpies usually start from red P or else from white P, which lies higher), O₂ molecules and N₂ molecules.", "Our list of phases has no other structure of this formula, so none was compared.", "In a crystal of molecules, the gap in r²SCAN+rVV10 was typically 35 to 45% narrower than by G₀W₀ in our tests."], "structure": {"cell": {"a": 7.379, "b": 7.557, "c": 10.25, "alpha": 83.06, "beta": 76.82, "gamma": 61}, "sites": [["C", "2i", 0.0869, 0.4959, 0.2866], ["C", "2i", 0.277, 0.2956, 0.0717], ["C", "2i", 0.2794, 0.0592, 0.3393], ["C", "2i", 0.2963, 0.3517, 0.203], ["C", "2i", 0.368, 0.9728, 0.7797], ["H", "2i", -0.0311, 0.4444, 0.3001], ["H", "2i", 0.029, 0.6414, 0.234], ["H", "2i", 0.1062, 0.5206, 0.3842], ["H", "2i", 0.1578, 0.8301, 0.0456], ["H", "2i", 0.1626, 0.1447, 0.4253], ["H", "2i", 0.1853, 0.2142, 0.0866], ["H", "2i", 0.1965, 0.4354, 0.0167], ["H", "2i", 0.2355, 0.741, 0.5759], ["H", "2i", 0.1961, 0.0608, 0.2634], ["H", "2i", 0.2983, 0.0904, 0.7063], ["H", "2i", 0.3686, 0.0455, 0.865], ["H", "2i", 0.399, 0.4219, 0.1818], ["H", "2i", 0.4033, 0.4697, 0.7356], ["H", "2i", 0.4314, 0.208, 0.0086], ["H", "2i", 0.4232, 0.2148, 0.3742], ["P", "2i", 0.1965, 0.855, 0.8285], ["P", "2i", 0.4159, 0.7975, 0.3938], ["O", "2i", 0.0247, 0.9739, 0.1592], ["O", "2i", 0.2427, 0.7385, 0.9642], ["O", "2i", 0.2623, 0.6984, 0.7235], ["O", "2i", 0.2318, 0.7592, 0.4766], ["O", "2i", 0.418, 0.2448, 0.5296], ["O", "2i", 0.5017, 0.3185, 0.7404], ["N", "2i", 0.4105, 0.1641, 0.2869]], "relaxed_in": "r²SCAN+rVV10", "before_relaxation": {"source": "a measured one from the Crystallography Open Database", "space_group": "P-1", "cell": {"a": 7.528, "b": 7.671, "c": 10.6, "alpha": 83.99, "beta": 75.35, "gamma": 60.92}, "sites": [["C", "2i", 0.1092, 0.4825, 0.303], ["C", "2i", 0.2913, 0.296, 0.0852], ["C", "2i", 0.3029, 0.04, 0.3294], ["C", "2i", 0.3141, 0.3411, 0.2144], ["C", "2i", 0.3505, 0.9816, 0.7831], ["H", "2i", 0.0234, 0.4189, 0.3306], ["H", "2i", 0.0381, 0.6011, 0.2567], ["H", "2i", 0.1361, 0.5172, 0.378], ["H", "2i", 0.159, 0.822, 0.029], ["H", "2i", 0.1802, 0.1206, 0.396], ["H", "2i", 0.2127, 0.2249, 0.1004], ["H", "2i", 0.2195, 0.4188, 0.0427], ["H", "2i", 0.23, 0.753, 0.552], ["H", "2i", 0.2546, 0.0301, 0.2552], ["H", "2i", 0.2887, 0.0961, 0.7296], ["H", "2i", 0.3527, 0.0309, 0.863], ["H", "2i", 0.4015, 0.4068, 0.1944], ["H", "2i", 0.402, 0.445, 0.726], ["H", "2i", 0.4272, 0.2159, 0.0308], ["H", "2i", 0.43, 0.182, 0.357], ["P", "2i", 0.1811, 0.8659, 0.8248], ["P", "2i", 0.434, 0.7923, 0.3921], ["O", "2i", 0.0366, 0.9632, 0.1556], ["O", "2i", 0.225, 0.7454, 0.9507], ["O", "2i", 0.2457, 0.7196, 0.7158], ["O", "2i", 0.2495, 0.759, 0.4714], ["O", "2i", 0.417, 0.2306, 0.5314], ["O", "2i", 0.4681, 0.3379, 0.7337], ["N", "2i", 0.4285, 0.1497, 0.2875]]}}, "values": {"formation_energy_eV_per_atom": -0.769, "energy_above_hull_meV_per_atom": 87, "cohesive_energy_eV_per_atom": 4.31, "band_gap_eV": 6.72, "gap_is_direct": false, "least_direct_gap_eV": 6.78, "density_g_per_cm3": 1.69, "volume_Å3_per_atom": 8.39, "magnetic_order": "none", "covalent_groups_of_non_metals_per_formula_unit": {"C5H15NO6P2": 1}, "dimensions_of_bonding": 0, "is_polar": false, "nearest_neighbours_Å": {"H–O": 1.01, "H–N": 1.05, "C–H": 1.09, "P–O": 1.49}, "neighbours": {"C1 and C2": "3 H at 1.09 Å and 1 C at 1.52 Å", "C3 and C5": "2 H at 1.09 Å (108° apart), 1 N at 1.49 to 1.50 Å and 1 P at 1.82 to 1.83 Å (N–C–P 115 to 117°)", "C4": "1 H at 1.09 Å, 2 C at 1.52 Å and 1 N at 1.53 Å", "H1, H2, H3, H5, H6, H7, H9, H10, H11, H12 and H14": "1 C at 1.09 Å", "H4, H8 and H13": "1 O at 1.01 to 1.02 Å, facing 1 O at 1.50 to 1.55 Å (O–H···O 175 to 178°)", "H15": "1 N at 1.05 Å, facing 1 O at 1.63 Å (N–H···O 163°)", "P1 and P2": "3 O at 1.49 to 1.57 Å and 1 C at 1.82 to 1.83 Å", "O1, O3 and O5": "1 P at 1.49 to 1.52 Å", "O2, O4 and O6": "1 H at 1.01 to 1.02 Å and 1 P at 1.56 to 1.57 Å", "N": "1 H at 1.05 Å and 3 C (1 at 1.49, 1 at 1.50 and 1 at 1.53 Å)"}, "lowest_mixture_of_other_formulas": [{"formula": "CH5PO3", "space_group": "P2_1/c", "share_of_atoms": 0.345, "formation_energy_eV_per_atom": -1.091, "structure_is_from": "the Materials Project"}, {"formula": "(NH4)4P4O12", "space_group": "Cmce", "share_of_atoms": 0.31, "formation_energy_eV_per_atom": -1.334, "structure_is_from": "the Materials Project"}, {"formula": "CH4", "space_group": "I-43m", "share_of_atoms": 0.259, "formation_energy_eV_per_atom": -0.258, "structure_is_from": "the Materials Project"}, {"formula": "C", "share_of_atoms": 0.086}], "energy_above_that_mixture_meV_per_atom": 87}, "measured": ["The calculation began from the structure of COD 2212655 (Acta Crystallographica E, 2007, doi:10.1107/S1600536807004461).", "Measured: volume 8.92 Å³/atom (293 K, diffraction)."], "notes_on_the_results": {"notes": ["DFT reaches this structure both by itself and after a learned potential has taken the relaxation's first steps. No distortion of lower symmetry was looked for, except any that an order of spins or orbitals brings, so the crystal may be unstable against one.", "Its volume ends 6% smaller than in the measured structure from which it began. The calculation leaves out thermal and zero-point expansion.", "The strongest bonds, judged by their lengths, form separate C₅H₁₅P₂O₆N groups, and the shortest contact between those is H–O at 1.50 Å. Between atoms other than H it is O–O at 2.52 Å.", "The relaxed crystal is itself among the listed phases, and the Materials Project or the COD lists a sample in its space group.", "No moments survive from a start with parallel spins.", "The band gap is indirect, from the zone-boundary point k = (0.5, 0, 0.5) to Γ. The least direct gap lies at Γ. Here k is in the reciprocal axes of the conventional cell."]}, "run_times": {"relaxation_and_ground_state": ["The learned potential PET-MAD, first guess at the structure, which DFT may not use (58 atoms): 39 s on 4 vCPUs (AMD EPYC).", "r²SCAN+rVV10 single point, 2 runs (58 atoms, 18 k-points, spin-polarised): 9 to 11 s each on 16 vCPUs (AMD EPYC).", "r²SCAN+rVV10 relaxation, 5 runs (58 atoms): from 10 s (18 k-points, 3 steps) to 34 s (18 k-points, 14 steps) on 16 vCPUs (AMD EPYC), summing to 1.8 min.", "r²SCAN+rVV10 single point with band energies, 2 runs (58 atoms, 18 k-points): 10 s (bands at 14 k-points) and 27 s (bands at 87 k-points) on 16 vCPUs.", "Together these used 46 vCPU-minutes."]}}